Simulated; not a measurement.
{"formula": "Cs2SiTe2S", "space_group": "C2/m", "property": "Bader charges", "method": {"name": "r²SCAN+rVV10, with Bader's analysis of the density", "program": "our DFT code", "known_error": "In our tests on over 100 crystals, our DFT code's and VASP's mean charges of an element differed by 0.01 e in the median, and by about 0.3 e at most, in perchlorates, where our DFT code's match a calculation with all the electrons."}, "notes": ["A Bader charge is not an oxidation state: in a salt it's usually smaller, and in an alloy it also counts how the atoms share the space.", "Our own script averages the atoms' charges, and gives any maximum of the density on a bond between two like atoms of a non-metal or metalloid to those atoms.", "The values leave out spin–orbit coupling.", "The remaining notes are on the crystal's structure and ground state.", "The gap in r²SCAN+rVV10 is typically 20 to 30% too narrow, by our tests.", "With spin–orbit coupling a gap in r²SCAN+rVV10 is usually too narrow, so it needn't be nearer the real one than the gap without."], "values": {"mean_charges_e": {"Cs": 0.79, "Si": 1.69, "Te": -0.93, "S": -1.42}, "mean_basin_volumes_Å3": {"Cs": 41.2, "Si": 11.8, "Te": 56.2, "S": 36.3}}, "structure": {"cell": {"a": 14.956, "b": 7.602, "c": 10.806, "beta": 127.55}, "sites": [["Cs", "4i", 0.0794, 0, 0.3371], ["Cs", "4i", 0.2755, 0, 0.1712], ["Si", "4i", 0.397, 0, 0.8333], ["Te", "4i", 0.2069, 0, 0.7638], ["Te", "4i", 0.4046, 0, 0.6128], ["S", "4g", 0, 0.2864, 0]], "relaxed_in": "r²SCAN+rVV10", "starting_structure": "a calculated one from the Open Quantum Materials Database"}, "ground_state": {"method": "r²SCAN+rVV10", "program": "our DFT code", "energy_above_hull_meV_per_atom": 0, "magnetic_order": "none"}, "run_times": {"this_property": ["Our DFT code, r²SCAN+rVV10 single point with Bader charges (12 atoms, 96 k-points): 20 s on 16 vCPUs (Intel Xeon)."]}}